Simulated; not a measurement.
{"formula": "Sr2AuN", "space_group": "R3m", "property": "band gap", "method": {"name": "HSE06, without phonons or spin–orbit coupling, but for the values that name the coupling", "program": "dft", "known_error": "In our tests on 150 semiconductors to which it gave 1 to 4 eV, HSE06 missed the measured gap by 0.3 eV on average, and was up to about 1 eV too narrow in ionic ones."}, "notes": ["HSE06's band edges were sought on its k-mesh, at points where the ground state's bands lie at or near their edges, and where its own levels pointed to a narrower gap. So a place that symmetry doesn't fix is usually taken from those bands, and is only rough.", "The change that spin–orbit coupling makes to the gap is from HSE06 made self-consistent with it.", "In our tests on 16 gaps under 4 eV, HSE06 with the coupling was 0.2 eV narrower than measured on average, and it can be 1 eV narrower in an ionic crystal.", "Coordinates of k are in the reciprocal axes of the conventional cell."], "caution": "The crystal's structure or ground state is in some doubt; see the notes after the results.", "structure": {"cell": {"a": 3.865, "c": 22.417}, "sites": [["Sr", "3a", 0, 0, 0], ["Sr", "3a", 0, 0, 0.212], ["Au", "3a", 0, 0, 0.439], ["N", "3a", 0, 0, 0.6055]], "relaxed_in": "r²SCAN", "starting_structure": "a calculated one from the Alexandria database"}, "values": {"band_gap_eV": 1.17, "gap_type": "indirect", "valence_top_at": "near k = (0.4, 0.2, 0.51)", "conduction_bottom_at": "zone-boundary point k = (0, 0.5, 1)", "least_direct_gap_eV": 1.29, "least_direct_gap_at": "zone-boundary point k = (0, 0.5, 1)", "band_gap_with_spin_orbit_eV": 1.09, "least_direct_gap_with_spin_orbit_eV": 1.2}, "ground_state": {"method": "r²SCAN", "program": "dft", "energy_above_hull_meV_per_atom": 15, "band_gap_eV": 0.81, "band_gap_with_spin_orbit_eV": 0.73, "magnetic_order": "none"}, "notes_on_the_results": {"notes": ["The remaining notes are on the crystal's structure and ground state.", "Another structure of this formula, a measured one (COD 1510242) in space group Cmcm, lies 12 meV per atom below the crystal."]}, "run_times": {"this_property": ["HSE06 single point with band energies, 2 runs (4 atoms, bands at 3 k-points): 7 s (49 k-points) and 21 s (196 k-points) on 16 vCPUs (AMD EPYC).", "HSE06+SOC single point with band energies (4 atoms, 49 k-points, bands at 3 k-points): 50 s on 16 vCPUs (AMD EPYC).", "Together these used 21 vCPU-minutes."]}}